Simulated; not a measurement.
{"series": "Crystals of In with 2 ligands bound by 1 C, 1 ligand bound by 2 O", "what_changes": "the ligands, or the crystal's form", "about": "These values are gathered from the members' own records, and the series may have further members that aren't given here. A pair of members is compared in the methods that have both. The methods disagree on it if two put it in opposite orders, each by more than any stated margin, and it's otherwise too close to tell if one is within that margin. Signs are counted likewise. A percentage is null where the mean size is within the margin. Agreement between methods doesn't show that they're right.", "quantities": [{"quantity": "the static energy of sublimation, in kJ/mol", "methods_and_checks": ["Plane-wave PAW DFT in VASP 6.6.1, at 520 eV, without spin–orbit coupling. rev-vdW-DF2 relaxed the crystal, with its cell and in its starting symmetry unless a mode at Γ proved clearly unstable, and the free molecule. r²SCAN-D4, r²SCAN+rVV10 and, in all but the dearest crystals, PBE0-D4 are single points on those structures. The compound is taken to stay this crystal and to evaporate whole: melting, other crystal forms, the loss of a ligand and decomposition weren't calculated, so a value doesn't show that it can be sublimed. In a check against measurements, rev-vdW-DF2 met our marks for enthalpies and temperatures, but missed our mark for changes between like compounds. They're mostly halides, carbonyls, cyclopentadienyls and β-diketonates, with no amide or alkoxide. Some vibrations, single points and gases' shapes were redone after its first scores. On 69 measured crystals the enthalpy's mean error was 13% in rev-vdW-DF2, 13% in r²SCAN-D4, 19% in r²SCAN+rVV10 and 11% in PBE0-D4, with biases of +8%, +3%, +17% and +3%. Part of that is the measurements', as two of one compound differ by 13% on average, in the 39 that have several. In rev-vdW-DF2 the change between 92 like pairs was off by 14 kJ/mol (81% of its mean size), with the right sign in 40 of the 53 changes of 10 kJ/mol or more. On 29, the kelvins at which a measured pressure is reached were off by 8%, 12%, 8% and 12%, in that order of methods, and the pressures by a mean 1.0, 1.6, 1.0 and 1.7 powers of ten. For the 16 metal-organics, hypothetical packings included, log10 of the calculated pressure over the measured one averaged +1.2, +1.9, +0.1 and +2.4, and 9 M(acac)3's entropies of sublimation were 12 to 20% too high, which r²SCAN+rVV10's high enthalpies offset. Hypothetical packings were off by 24% in 25 enthalpies and 15% in 6 temperatures, in rev-vdW-DF2. The worst temperature, ZrBr4's, was off by -44%."], "members": [{"member": "In(acac)(Me)2 (acac is CC(=O)C=C(C)[O-]; Me is [CH3-]) in P-1, COD 7204140", "note": "Free In(acac)(Me)2 has 1 mode under 15 cm⁻¹ in size. Unless it's only a group's turning, such a mode swings too far in the harmonic model, and each may overstate the pressure two to four times.", "rev-vdW-DF2": 96.6, "r²SCAN-D4": 97.1, "r²SCAN+rVV10": 107.0, "PBE0-D4": 92.3}, {"member": "In(CH2tBu)(acac)(Me) (CH2tBu is CC(C)(C)[CH2-]; acac is CC(=O)C=C(C)[O-]; Me is [CH3-]) in P2_1/c, COD 4062246", "note": "Free In(CH2tBu)(acac)(Me) has 1 mode under 15 cm⁻¹ in size. Unless it's only a group's turning, such a mode swings too far in the harmonic model, and each may overstate the pressure two to four times.", "rev-vdW-DF2": 109.0, "r²SCAN-D4": 104.7, "r²SCAN+rVV10": 118.5, "PBE0-D4": 97.4}, {"member": "In(hfac)(Me)2 (hfac is FC(F)(F)C(=O)C=C([O-])C(F)(F)F; Me is [CH3-]) in I4_1/a, COD 4320896", "note": "The relaxed volume is unusually far from the measured one. Free In(hfac)(Me)2 has 1 mode under 15 cm⁻¹ in size. Unless it's only a group's turning, such a mode swings too far in the harmonic model, and each may overstate the pressure two to four times.", "rev-vdW-DF2": 89.8, "r²SCAN-D4": 91.0, "r²SCAN+rVV10": 107.8, "PBE0-D4": 79.1}, {"member": "In(CH2tBu)2(acac) (CH2tBu is CC(C)(C)[CH2-]; acac is CC(=O)C=C(C)[O-]) in P-1, COD 4062247", "rev-vdW-DF2": 122.0, "r²SCAN-D4": 113.0, "r²SCAN+rVV10": 129.8, "PBE0-D4": 106.6}], "agreement": {"margin": 2.0, "all methods": {"on_each_member's_sign": {"agree": 4, "disagree": 0}, "on_each_pair's_order": {"agree": 5, "disagree": 0, "too_close_to_tell": 1}}, "r²SCAN-D4 against rev-vdW-DF2": {"on_each_member's_sign": {"agree": 4, "disagree": 0}, "on_each_pair's_order": {"agree": 6, "disagree": 0}, "mean_difference": -2.9, "mean_absolute_difference_as_percent_of_the_mean_size": 3.6, "mean_absolute_difference_in_changes_between_members_as_percent_of_their_mean_size": 32.5}, "r²SCAN+rVV10 against rev-vdW-DF2": {"on_each_member's_sign": {"agree": 4, "disagree": 0}, "on_each_pair's_order": {"agree": 5, "disagree": 0, "too_close_to_tell": 1}, "mean_difference": 11.4, "mean_absolute_difference_as_percent_of_the_mean_size": 10.9, "mean_absolute_difference_in_changes_between_members_as_percent_of_their_mean_size": 28.9}, "PBE0-D4 against rev-vdW-DF2": {"on_each_member's_sign": {"agree": 4, "disagree": 0}, "on_each_pair's_order": {"agree": 6, "disagree": 0}, "mean_difference": -10.5, "mean_absolute_difference_as_percent_of_the_mean_size": 10.1, "mean_absolute_difference_in_changes_between_members_as_percent_of_their_mean_size": 31.4}}}, {"quantity": "the temperature at which the crystal's vapour pressure is 133 Pa, in K", "methods_and_checks": ["Plane-wave PAW DFT in VASP 6.6.1, at 520 eV, without spin–orbit coupling. rev-vdW-DF2 relaxed the crystal, with its cell and in its starting symmetry unless a mode at Γ proved clearly unstable, and the free molecule. r²SCAN-D4, r²SCAN+rVV10 and, in all but the dearest crystals, PBE0-D4 are single points on those structures. The compound is taken to stay this crystal and to evaporate whole: melting, other crystal forms, the loss of a ligand and decomposition weren't calculated, so a value doesn't show that it can be sublimed. Every method shares rev-vdW-DF2's harmonic vibrations. The crystal has no thermal expansion or disorder, which overstates the entropy of sublimation and the pressure. The gas is ideal, with one conformer and any mirror image. Above its melting point the real pressure is the liquid's, which is lower. In a check against measurements, rev-vdW-DF2 met our marks for enthalpies and temperatures, but missed our mark for changes between like compounds. They're mostly halides, carbonyls, cyclopentadienyls and β-diketonates, with no amide or alkoxide. Some vibrations, single points and gases' shapes were redone after its first scores. On 69 measured crystals the enthalpy's mean error was 13% in rev-vdW-DF2, 13% in r²SCAN-D4, 19% in r²SCAN+rVV10 and 11% in PBE0-D4, with biases of +8%, +3%, +17% and +3%. Part of that is the measurements', as two of one compound differ by 13% on average, in the 39 that have several. In rev-vdW-DF2 the change between 92 like pairs was off by 14 kJ/mol (81% of its mean size), with the right sign in 40 of the 53 changes of 10 kJ/mol or more. On 29, the kelvins at which a measured pressure is reached were off by 8%, 12%, 8% and 12%, in that order of methods, and the pressures by a mean 1.0, 1.6, 1.0 and 1.7 powers of ten. For the 16 metal-organics, hypothetical packings included, log10 of the calculated pressure over the measured one averaged +1.2, +1.9, +0.1 and +2.4, and 9 M(acac)3's entropies of sublimation were 12 to 20% too high, which r²SCAN+rVV10's high enthalpies offset. Hypothetical packings were off by 24% in 25 enthalpies and 15% in 6 temperatures, in rev-vdW-DF2. The worst temperature, ZrBr4's, was off by -44%."], "members": [{"member": "In(acac)(Me)2 (acac is CC(=O)C=C(C)[O-]; Me is [CH3-]) in P-1, COD 7204140", "note": "Free In(acac)(Me)2 has 1 mode under 15 cm⁻¹ in size. Unless it's only a group's turning, such a mode swings too far in the harmonic model, and each may overstate the pressure two to four times.", "rev-vdW-DF2": 325.0, "r²SCAN-D4": 327.0, "r²SCAN+rVV10": 363.0, "PBE0-D4": 309.0}, {"member": "In(CH2tBu)(acac)(Me) (CH2tBu is CC(C)(C)[CH2-]; acac is CC(=O)C=C(C)[O-]; Me is [CH3-]) in P2_1/c, COD 4062246", "note": "Free In(CH2tBu)(acac)(Me) has 1 mode under 15 cm⁻¹ in size. Unless it's only a group's turning, such a mode swings too far in the harmonic model, and each may overstate the pressure two to four times.", "rev-vdW-DF2": 343.0, "r²SCAN-D4": 328.0, "r²SCAN+rVV10": 374.0, "PBE0-D4": 304.0}, {"member": "In(hfac)(Me)2 (hfac is FC(F)(F)C(=O)C=C([O-])C(F)(F)F; Me is [CH3-]) in I4_1/a, COD 4320896", "note": "The relaxed volume is unusually far from the measured one. Free In(hfac)(Me)2 has 1 mode under 15 cm⁻¹ in size. Unless it's only a group's turning, such a mode swings too far in the harmonic model, and each may overstate the pressure two to four times.", "rev-vdW-DF2": 277.0, "r²SCAN-D4": 281.0, "r²SCAN+rVV10": 337.0, "PBE0-D4": 242.0}, {"member": "In(CH2tBu)2(acac) (CH2tBu is CC(C)(C)[CH2-]; acac is CC(=O)C=C(C)[O-]) in P-1, COD 4062247", "rev-vdW-DF2": 377.0, "r²SCAN-D4": 348.0, "r²SCAN+rVV10": 402.0, "PBE0-D4": 327.0}], "agreement": {"margin": 5.0, "all methods": {"on_each_member's_sign": {"agree": 4, "disagree": 0}, "on_each_pair's_order": {"agree": 5, "disagree": 0, "too_close_to_tell": 1}}, "r²SCAN-D4 against rev-vdW-DF2": {"on_each_member's_sign": {"agree": 4, "disagree": 0}, "on_each_pair's_order": {"agree": 5, "disagree": 0, "too_close_to_tell": 1}, "mean_difference": -9.5, "mean_absolute_difference_as_percent_of_the_mean_size": 3.8, "mean_absolute_difference_in_changes_between_members_as_percent_of_their_mean_size": 36.5}, "r²SCAN+rVV10 against rev-vdW-DF2": {"on_each_member's_sign": {"agree": 4, "disagree": 0}, "on_each_pair's_order": {"agree": 6, "disagree": 0}, "mean_difference": 38.5, "mean_absolute_difference_as_percent_of_the_mean_size": 11.6, "mean_absolute_difference_in_changes_between_members_as_percent_of_their_mean_size": 35.2}, "PBE0-D4 against rev-vdW-DF2": {"on_each_member's_sign": {"agree": 4, "disagree": 0}, "on_each_pair's_order": {"agree": 5, "disagree": 0, "too_close_to_tell": 1}, "mean_difference": -35.0, "mean_absolute_difference_as_percent_of_the_mean_size": 10.6, "mean_absolute_difference_in_changes_between_members_as_percent_of_their_mean_size": 33.3}}}]}